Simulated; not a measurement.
{"formula": "Cu3VTe4", "space_group": "P-43m", "property": "electric field gradients and quadrupole couplings", "method": {"name": "r²SCAN+rVV10", "program": "dft", "known_error": "In our tests on 74 crystals, 83 quadrupole couplings of various elements lay typically 10% from the measured ones, and within 25% four times in five, though small ones can be far off."}, "notes": ["The gradients are for atoms at rest. Vzz is the tensor's principal value of largest size. A coupling is the size of eQVzz/h, for the isotope's tabulated quadrupole moment Q (Stone, IAEA, INDC(NDS)-0833, 2021).", "Spin–orbit coupling is left out, which can move the gradients at and beside Te. In our tests it moved some heavy elements' by next to nothing, and Bi's in Bi₂Se₃ by over half.", "The remaining notes are on the crystal's structure and ground state.", "r²SCAN+rVV10 puts Cu's and Ag's filled d levels too high, so such a compound's gap is typically 0.6 to 1.1 eV too narrow, and can close."], "structure": {"cell": {"a": 5.846}, "sites": [["Cu", "3c", 0, 0.5, 0.5], ["V", "1b", 0.5, 0.5, 0.5], ["Te", "4e", 0.2467, 0.2467, 0.2467]], "relaxed_in": "r²SCAN+rVV10", "starting_structure": "a calculated one from the Materials Project"}, "values": {"sites": {"Cu": {"Vzz_1e21_V_per_m2": -1.57, "asymmetry": 0.0, "Vzz_axis": "along ⟨100⟩", "isotope": "63Cu", "quadrupole_coupling_size_MHz": 8.33, "highest_NQR_line_MHz": 4.16}, "V": {"Vzz_1e21_V_per_m2": 0.0}, "Te": {"Vzz_1e21_V_per_m2": -5.81, "asymmetry": 0.0}}}, "ground_state": {"method": "r²SCAN+rVV10", "program": "dft", "energy_above_hull_meV_per_atom": 0, "magnetic_order": "none"}, "notes_on_the_results": {"notes": ["By Löwdin's projections, Cu's d orbitals hold 9.76 electrons, and dxy + dx²−y² − (dxz + dyz)/2 − dz² is +0.01, with z along the axis of Vzz. These counts move charge from anions to cations, so they compare only between sites with like neighbours, and to about 0.03 electron. A positive imbalance makes Vzz more positive, but uneven p orbitals, which aren't counted, often outweigh it."]}, "run_times": {"this_property": ["r²SCAN+rVV10 single point with electric field gradients (8 atoms, 256 k-points): 20 s on 4 vCPUs (AMD EPYC).", "r²SCAN+rVV10 single point (8 atoms, 256 k-points): 9 s on 4 vCPUs (AMD EPYC).", "Together these used 1.9 vCPU-minutes."]}}